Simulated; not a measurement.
{"formula": "AgNO3", "space_group": "R-3c", "property": "Bader charges", "method": {"name": "r²SCAN, with Bader's analysis of the density", "program": "our DFT code", "known_error": "In our tests on over 100 crystals, our DFT code's and VASP's mean charges of an element differed by 0.01 e in the median, and by about 0.3 e at most, in perchlorates, where our DFT code's match a calculation with all the electrons."}, "notes": ["A Bader charge is not an oxidation state: in a salt it's usually smaller, and in an alloy it also counts how the atoms share the space.", "Our own script averages the atoms' charges, and gives any maximum of the density on a bond between two like atoms of a non-metal or metalloid to those atoms.", "The remaining notes are on the crystal's structure and ground state.", "r²SCAN puts Cu's and Ag's filled d levels too high, so such a compound's gap is typically 0.8 to 1.5 eV too narrow, and can close."], "structure": {"cell": {"a": 5.154, "c": 17.066}, "sites": [["Ag", "6b", 0, 0, 0], ["N", "6a", 0, 0, 0.25], ["O", "18e", 0.2438, 0, 0.25]], "relaxed_in": "r²SCAN", "starting_structure": "a calculated one from the Alexandria database"}, "values": {"mean_charges_e": {"Ag": 0.82, "N": 0.89, "O": -0.57}, "mean_basin_volumes_Å3": {"Ag": 18.9, "N": 6.0, "O": 13.5}}, "ground_state": {"method": "r²SCAN", "program": "our DFT code", "energy_above_hull_meV_per_atom": 8, "magnetic_order": "none"}, "notes_on_the_results": {"notes": ["The remaining notes are on the crystal's structure and ground state.", "The crystal lies 8 meV per atom above another structure of this formula, one from the Materials Project in space group Pbca."]}, "run_times": {"this_property": ["Our DFT code, r²SCAN single point with Bader charges (10 atoms, 320 k-points): 13 s on 4 vCPUs (Intel Xeon)."]}}